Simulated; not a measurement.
{"material": "amorphous Sn₆₆Ga₃₄ oxide", "family": "amorphous oxide semiconductors", "design": {"base": "Sn", "second": "Ga", "second_percent": 34, "third": null, "third_percent": 0, "fourth": null, "fourth_percent": 0}, "nominal_atomic_percent": {"Ga": 12.01, "O": 64.66, "Sn": 23.32}, "method": "The learned potential PET-MAD-S 1.6 cooled 6 melts of about 100 atoms (starting temperature 3300 to 3900 K) at 73 to 86 K/ps, with its pressure corrected to DFT's, to 45% of their starting temperature, and then to 300 K in a few ps. r²SCAN+rVV10 then relaxed each glass's atoms and volume at 0 K. Springs kept the hot anions from pairing. So fast a quench leaves more disorder than a real glass has, and the composition may really crystallise or unmix. VASP then calculated the cells in r²SCAN+rVV10 at one k-point, without spin. A cell counts as relaxed if no force is over 0.15 eV/Å. A learned potential proposes how the ions follow a strain or a field, and directions in which it slides are pinned. That can leave one cell's modulus a fifth too high. The moduli are Voigt's averages, an upper bound. Neighbours are counted within 1.32 times the cation's usual distance to its three nearest anions, and their means are over the cations. The mean bond length averages each kind of bond's median. The formation energy is from the elements' crystals and molecules, whose runs had their own cutoff and k-meshes, with no correction. The electrons' responses are plain r²SCAN's. ε∞ is from our DFT code, by perturbation theory on a 3×3×3 mesh, with the cells as VASP had relaxed them. The ions' part of κ is VASP's, with Born charges from a finite field at one k-point. The spectrum is VASP's, of independent electrons on a 3×3×3 mesh, with the empty bands raised by HSE06's shift. Tauc's line is fitted where α is 30,000 to 200,000 per cm, and no gap is given where it ends well below the cells' lowest transitions. The index is at 633 nm, from our DFT code's ε∞, with that spectrum's dispersion.", "check_against_measurements": {"summary": "Against measurements on dense films and bulk glasses of oxides and oxynitrides, this method's mean error, and its root-mean-square error in a change, were: density 1% low and 5% (45 cases); Young's modulus 18% low and 21% (29 cases); index 1% high and 3% (34 cases); dielectric constant κ 3% low and 37% (76 cases); Tauc gap 13% low and 23% (31 cases, and 1 with no value). Over amorphous materials of all sorts, they were 1% high and 2% for 50 bond lengths, and 1% high and 13% for 53 coordination numbers. No formation energy or thermal conductivity was compared. Those cases had ε∞ from VASP's finite field at one k-point, so the index and κ with our DFT code's ε∞ haven't been compared with measurements.", "properties": {"density": {"bar": "met", "least_change_taken_as_resolved": "12%"}, "Young's modulus": {"bar": "missed, with an error in a change of 21% (23% among films), against a bar of 11% and 64% for predicting no change", "least_change_taken_as_resolved": "26%"}, "refractive index": {"bar": "missed, with an error in a change of 4.1% among films, against a bar of 3.5% and 19% for predicting no change", "least_change_taken_as_resolved": "7%"}, "dielectric constant κ": {"bar": "missed, with an error in a change of 37% (45% among films), against a bar of 15% and 90% for predicting no change", "least_change_taken_as_resolved": "57%"}, "mean bond length": {"bar": "missed, with an error in a change of 2.7% among films, against a bar of 2% and 22% for predicting no change", "least_change_taken_as_resolved": "4%"}, "mean coordination number": {"bar": "missed, with an error in a change of 13% (15% among films), against a bar of 10% and 69% for predicting no change", "least_change_taken_as_resolved": "17%"}}}, "density_g_per_cm3": {"mean": 6.138, "standard_error": 0.059, "cells": 6}, "youngs_modulus_gpa": {"mean": 123.754, "standard_error": 3.809, "cells": 6}, "refractive_index": {"mean": 2.069, "standard_error": 0.015, "cells": 4}, "static_dielectric_constant": {"mean": 13.727, "standard_error": 0.806, "cells": 4}, "mean_coordination": {"mean": 5.455, "standard_error": 0.033, "cells": 6}, "mean_bond_length_angstrom": {"mean": 2.019, "standard_error": 0.003, "cells": 6}, "formation_energy_ev_per_atom": {"mean": -1.809, "standard_error": 0.005, "cells": 6}, "reuss_lower_bound_on_youngs_modulus_gpa": 112.457, "neighbours": {"Ga": {"O": {"number": 4.806, "median_distance_angstrom": 1.909}}, "O": {"Ga": {"number": 0.896, "median_distance_angstrom": 1.909}, "Sn": {"number": 2.085, "median_distance_angstrom": 2.066}}, "Sn": {"O": {"number": 5.791, "median_distance_angstrom": 2.066}}}, "notes_on_the_results": {"remarks": ["HSE06's highest filled and lowest empty levels at Γ, which may be a defect's, lie 2.56, 2.42, 2.36, 2.52 eV apart in the cells. It puts the six levels on each side of the gap 1.15 eV further apart, on average, than r²SCAN does.", "No Tauc gap is given, since the fitted line ends below the cells' lowest transitions.", "The cells' own indices are 2.092, 2.076, 2.026, 2.082, and those cells' mean density is 6.135 g/cm³."]}, "run_times": ["r²SCAN response to a field in our DFT code, 4 runs (99 to 102 atoms): 26 to 29 s each on one H100."]}